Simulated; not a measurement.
{"material": "β-AlGaO₃/β-Al₀.₇₅In₀.₂₅GaO₃ on β-Ga₂O₃(010)", "family": "junctions of β-Ga₂O₃'s alloys", "design": {"substrate": "beta-Ga2O3", "face": "010", "first": "beta-AlGaO3", "second": "beta-Al0.75In0.25GaO3"}, "junction": "β-AlGaO₃/β-Al₀.₇₅In₀.₂₅GaO₃ on β-Ga₂O₃(010)", "structure": "β-gallia", "substrate": "β-Ga₂O₃", "face": "(010)", "method": {"program": "dft", "version": "0.2.0 for most permittivities and relaxations of superlattices", "settings": "PAW at 520 eV. Each layer is relaxed in r²SCAN as a strained bulk crystal. Its band edges are those of a dielectric-dependent hybrid, which is PBE0 with its share of exact exchange set once to the inverse of the layer's electronic permittivity in r²SCAN. r²SCAN adds the shifts from a finer k-mesh and from spin–orbit coupling. The potentials at the atoms of an r²SCAN superlattice line up the two layers, whose middles are held while the interfaces relax, and the barriers are the mean of its two interfaces'."}, "check_against_measurements": {"summary": "The barrier for electrons was compared with 10 measured junctions of β-(Al,Ga)₂O₃ on β-Ga₂O₃ (Bhuiyan et al., 2020, 2021 and 2023; Wakabayashi et al., 2018), each a valence offset from photoemission plus measured gaps, with up to 52% Al, which was rounded to eighths. Its mean error was 0.07 eV in a value and 0.12 eV in a change between two junctions, but nine of the ten come from one laboratory and are uncertain by 0.15 to 0.2 eV, and four are on (100), which isn't offered here since its calculated value depends by up to 0.2 eV on where the alloy's cell is cut. The barrier for holes, on which the type of alignment rests, failed its check, and the face's effect, alloys with In or more Al, other substrates and the gaps are unchecked.", "properties": {"barrier for electrons": {"bar": "met", "least_change_taken_as_resolved": "0.2 eV"}}, "failed": {"barrier for holes": "an error in a change of 0.133 eV, against a bar of 0.06 and 0.125 for predicting no change"}}, "warnings": "An alloy is one small ordered cell, the interfaces are undoped, and the atoms don't vibrate. Whether a layer could be grown, or would relax its strain, separate or take another structure, is untested.", "definitions": "The barrier for electrons is the second layer's conduction edge less the first's, and that for holes is the first's valence edge less the second's. Of the four methods, the last is the result, and the only one that the check against measurements speaks of. The substrate only sets the lattice in the plane. Strain is positive under tension, against a lattice that in an alloy is interpolated linearly between calculated ones.", "barriers_from_the_first_layer_into_the_second_eV": {"r²SCAN": {"electrons": -0.492, "holes": 0.095}, "HSE06": {"electrons": -0.5, "holes": 0.064}, "dielectric-dependent hybrid": {"electrons": -0.549, "holes": -0.026}, "that hybrid with spin–orbit coupling": {"electrons": -0.549, "holes": -0.026}}, "calculated_alignment": "between straddling and staggered, as one barrier is under 0.1 eV", "layers": [{"material": "β-AlGaO₃", "is_an_ordered_model_of_an_alloy": true, "strains_along_the_cell_vectors_in_the_plane_percent": [1.66, 1.85], "principal_strains_in_the_plane_percent": [1.64, 1.93], "strain_along_the_growth_percent": -1.58, "mean_bonds_A": {"Al–O": 1.942, "Ga–O in tetrahedra": 1.854}, "electronic_permittivity_r2scan": 3.37, "share_of_exact_exchange": 0.297, "orbitals_of_the_edges_r2scan": {"valence": {"O 2p": 0.981, "Ga 4p": 0.008}, "conduction": {"O 2s": 0.3, "O 2p": 0.061, "Al 3s": 0.198, "Ga 4s": 0.422, "Ga 4p": 0.018}}, "gap_eV": {"r²SCAN": 3.737, "HSE06": 4.881, "dielectric-dependent hybrid": 6.115, "that hybrid with spin–orbit coupling": 6.116}, "structure_before_relaxing_A": {"symbols": ["O", "O", "O", "O", "O", "O", "O", "O", "O", "O", "O", "O", "Al", "Al", "Al", "Al", "Ga", "Ga", "Ga", "Ga"], "cell": [[5.809, 0.0, 0.0], [-2.925066, 11.899769, 0.0], [0.0, 0.0, 2.942612]], "positions": [[0.156354, 1.963462, 0.0], [2.764431, 2.05866, 0.0], [0.04208, 5.902285, 0.0], [2.841854, 5.997484, 0.0], [0.119503, 9.841109, 0.0], [2.72758, 9.936307, 0.0], [4.304387, 0.047599, 1.471306], [1.582036, 3.891225, 1.471306], [4.190113, 3.986423, 1.471306], [-1.306179, 7.913346, 1.471306], [1.301898, 8.008545, 1.471306], [-1.420453, 11.85217, 1.471306], [2.990452, 4.045922, 0.0], [-0.106518, 7.853848, 0.0], [1.356015, 1.903963, 1.471306], [1.527919, 9.995806, 1.471306], [4.354899, 1.070979, 0.0], [-1.470965, 10.82879, 0.0], [-0.008432, 4.878905, 1.471306], [2.892366, 7.020864, 1.471306]]}, "structure_after_relaxing_A": {"symbols": ["O", "O", "O", "O", "O", "O", "O", "O", "O", "O", "O", "O", "Al", "Al", "Al", "Al", "Ga", "Ga", "Ga", "Ga"], "cell": [[5.809, 0.0, 0.0], [-2.925066, 11.899769, 0.0], [0.0, 0.0, 2.927117]], "positions": [[0.203395, 1.934882, 0.0], [2.757639, 2.091436, -0.0], [0.047462, 5.9645, 0.0], [2.836473, 5.935269, 0.0], [0.126295, 9.808333, 0.0], [2.680539, 9.964887, 0.0], [4.299005, -0.014615, 1.463558], [1.588828, 3.858448, 1.463558], [4.143072, 4.015002, 1.463558], [-1.259138, 7.884767, 1.463558], [1.295106, 8.041321, 1.463558], [-1.415071, 11.914385, 1.463558], [2.954693, 4.054115, 0.0], [-0.070759, 7.845654, -0.0], [1.391774, 1.89577, 1.463558], [1.49216, 10.003999, 1.463558], [4.36664, 1.090225, 0.0], [-1.482705, 10.809544, 0.0], [-0.020172, 4.85966, 1.463558], [2.904107, 7.040109, 1.463558]]}}, {"material": "β-Al₀.₇₅In₀.₂₅GaO₃", "is_an_ordered_model_of_an_alloy": true, "strains_along_the_cell_vectors_in_the_plane_percent": [0.33, -0.11], "principal_strains_in_the_plane_percent": [-0.4, 0.45], "strain_along_the_growth_percent": -0.47, "mean_bonds_A": {"In–O": 2.131, "Al–O": 1.947, "Ga–O in tetrahedra": 1.845}, "electronic_permittivity_r2scan": 3.49, "share_of_exact_exchange": 0.286, "orbitals_of_the_edges_r2scan": {"valence": {"O 2p": 0.982, "Ga 3d": 0.01}, "conduction": {"O 2s": 0.293, "O 2p": 0.073, "In 5s": 0.152, "Al 3s": 0.122, "Ga 4s": 0.344, "Ga 4p": 0.009}}, "gap_eV": {"r²SCAN": 3.34, "HSE06": 4.446, "dielectric-dependent hybrid": 5.54, "that hybrid with spin–orbit coupling": 5.541}, "structure_before_relaxing_A": {"symbols": ["O", "O", "O", "O", "O", "O", "O", "O", "O", "O", "O", "O", "In", "Al", "Al", "Al", "Ga", "Ga", "Ga", "Ga"], "cell": [[5.809, 0.0, 0.0], [-2.925066, 11.899769, 0.0], [0.0, 0.0, 3.036584]], "positions": [[0.156354, 1.963462, 0.0], [2.764431, 2.05866, 0.0], [0.04208, 5.902285, 0.0], [2.841854, 5.997484, 0.0], [0.119503, 9.841109, 0.0], [2.72758, 9.936307, 0.0], [4.304387, 0.047599, 1.518292], [1.582036, 3.891225, 1.518292], [4.190113, 3.986423, 1.518292], [-1.306179, 7.913346, 1.518292], [1.301898, 8.008545, 1.518292], [-1.420453, 11.85217, 1.518292], [2.990452, 4.045922, 0.0], [-0.106518, 7.853848, 0.0], [1.356015, 1.903963, 1.518292], [1.527919, 9.995806, 1.518292], [4.354899, 1.070979, 0.0], [-1.470965, 10.82879, 0.0], [-0.008432, 4.878905, 1.518292], [2.892366, 7.020864, 1.518292]]}, "structure_after_relaxing_A": {"symbols": ["O", "O", "O", "O", "O", "O", "O", "O", "O", "O", "O", "O", "In", "Al", "Al", "Al", "Ga", "Ga", "Ga", "Ga"], "cell": [[5.809, 0.0, 0.0], [-2.925066, 11.899769, 0.0], [0.0, 0.0, 3.022739]], "positions": [[0.15985, 1.788533, 0.0], [2.67447, 1.894332, 0.0], [0.103557, 6.046515, 0.0], [2.884004, 6.193272, 0.0], [0.131325, 9.831869, 0.0], [2.664184, 9.924604, 0.0], [4.281966, -0.064807, 1.511369], [1.447358, 3.770588, 1.511369], [4.373419, 3.959601, 1.511369], [-1.195848, 7.972576, 1.511369], [1.287106, 8.108012, 1.511369], [-1.465964, 11.813845, 1.511369], [2.966669, 4.07, 0.0], [-0.04586, 7.923644, 0.0], [1.293832, 1.773036, 1.511369], [1.485024, 10.006735, 1.511369], [4.314647, 0.98351, 0.0], [-1.50261, 10.774258, 0.0], [0.042886, 4.99252, 1.511369], [2.939327, 7.235049, 1.511369]]}}], "superlattice": {"thicknesses_A": {"β-Al₀.₇₅In₀.₂₅GaO₃": 10.6, "β-AlGaO₃": 10.2}, "atoms_held": [2, 5, 9, 12, 16, 19, 22, 25, 29, 32, 36, 39, 44, 47, 50, 53, 58, 61, 64, 67, 71, 74, 78, 81, 85, 88, 93, 96, 100, 103, 107, 110, 113, 116, 121, 124, 127, 130, 135, 138], "structure_before_relaxing_A": {"symbols": ["O", "O", "O", "O", "O", "O", "O", "O", "O", "O", "O", "O", "O", "O", "O", "O", "O", "O", "O", "O", "O", "O", "O", "O", "O", "O", "O", "O", "O", "O", "O", "O", "O", "O", "O", "O", "O", "O", "O", "O", "O", "O", "In", "In", "In", "In", "Al", "Al", "Al", "Al", "Al", "Al", "Al", "Al", "Al", "Al", "Ga", "Ga", "Ga", "Ga", "Ga", "Ga", "Ga", "Ga", "Ga", "Ga", "Ga", "Ga", "Ga", "Ga", "O", "O", "O", "O", "O", "O", "O", "O", "O", "O", "O", "O", "O", "O", "O", "O", "O", "O", "O", "O", "O", "O", "O", "O", "O", "O", "O", "O", "O", "O", "O", "O", "O", "O", "O", "O", "O", "O", "O", "O", "O", "O", "Al", "Al", "Al", "Al", "Al", "Al", "Al", "Al", "Al", "Al", "Al", "Al", "Al", "Al", "Ga", "Ga", "Ga", "Ga", "Ga", "Ga", "Ga", "Ga", "Ga", "Ga", "Ga", "Ga", "Ga", "Ga"], "cell": [[5.809, 0.0, 0.0], [-2.925066, 11.899769, 0.0], [0.0, 0.0, 20.824496]], "positions": [[0.15985, 1.788533, 0.0], [0.15985, 1.788533, 3.022739], [0.15985, 1.788533, 6.045478], [0.15985, 1.788533, 9.068217], [2.67447, 1.894332, 3.022739], [2.67447, 1.894332, 6.045478], [2.67447, 1.894332, 9.068217], [0.103557, 6.046515, 0.0], [0.103557, 6.046515, 3.022739], [0.103557, 6.046515, 6.045478], [0.103557, 6.046515, 9.068217], [2.884004, 6.193272, 3.022739], [2.884004, 6.193272, 6.045478], [2.884004, 6.193272, 9.068217], [0.131325, 9.831869, 0.0], [0.131325, 9.831869, 3.022739], [0.131325, 9.831869, 6.045478], [0.131325, 9.831869, 9.068217], [2.664184, 9.924604, 3.022739], [2.664184, 9.924604, 6.045478], [2.664184, 9.924604, 9.068217], [1.3569, 11.834962, 1.511369], [1.3569, 11.834962, 4.534108], [1.3569, 11.834962, 7.556847], [1.447358, 3.770588, 1.511369], [1.447358, 3.770588, 4.534108], [1.447358, 3.770588, 7.556847], [1.447358, 3.770588, 10.579586], [4.373419, 3.959601, 1.511369], [4.373419, 3.959601, 4.534108], [4.373419, 3.959601, 7.556847], [-1.195848, 7.972576, 1.511369], [-1.195848, 7.972576, 4.534108], [-1.195848, 7.972576, 7.556847], [-1.195848, 7.972576, 10.579586], [1.287106, 8.108012, 1.511369], [1.287106, 8.108012, 4.534108], [1.287106, 8.108012, 7.556847], [-1.465964, 11.813845, 1.511369], [-1.465964, 11.813845, 4.534108], [-1.465964, 11.813845, 7.556847], [-1.465964, 11.813845, 10.579586], [2.966669, 4.07, 0.0], [2.966669, 4.07, 3.022739], [2.966669, 4.07, 6.045478], [2.966669, 4.07, 9.068217], [-0.04586, 7.923644, 3.022739], [-0.04586, 7.923644, 6.045478], [-0.04586, 7.923644, 9.068217], [1.293832, 1.773036, 1.511369], [1.293832, 1.773036, 4.534108], [1.293832, 1.773036, 7.556847], [1.485024, 10.006735, 1.511369], [1.485024, 10.006735, 4.534108], [1.485024, 10.006735, 7.556847], [1.485024, 10.006735, 10.579586], [4.314647, 0.98351, 0.0], [4.314647, 0.98351, 3.022739], [4.314647, 0.98351, 6.045478], [4.314647, 0.98351, 9.068217], [-1.50261, 10.774258, 3.022739], [-1.50261, 10.774258, 6.045478], [-1.50261, 10.774258, 9.068217], [0.042886, 4.99252, 1.511369], [0.042886, 4.99252, 4.534108], [0.042886, 4.99252, 7.556847], [2.939327, 7.235049, 1.511369], [2.939327, 7.235049, 4.534108], [2.939327, 7.235049, 7.556847], [2.939327, 7.235049, 10.579586], [0.203395, 1.934882, 12.043145], [0.203395, 1.934882, 14.970262], [0.203395, 1.934882, 17.897379], [2.757639, 2.091436, 12.043145], [2.757639, 2.091436, 14.970262], [2.757639, 2.091436, 17.897379], [2.757639, 2.091436, 0.0], [0.047462, 5.9645, 12.043145], [0.047462, 5.9645, 14.970262], [0.047462, 5.9645, 17.897379], [2.836473, 5.935269, 12.043145], [2.836473, 5.935269, 14.970262], [2.836473, 5.935269, 17.897379], [2.836473, 5.935269, 0.0], [0.126295, 9.808333, 12.043145], [0.126295, 9.808333, 14.970262], [0.126295, 9.808333, 17.897379], [2.680539, 9.964887, 12.043145], [2.680539, 9.964887, 14.970262], [2.680539, 9.964887, 17.897379], [2.680539, 9.964887, 0.0], [1.373939, 11.885154, 10.579586], [1.373939, 11.885154, 13.506703], [1.373939, 11.885154, 16.43382], [1.373939, 11.885154, 19.360937], [1.588828, 3.858448, 13.506703], [1.588828, 3.858448, 16.43382], [1.588828, 3.858448, 19.360937], [4.143072, 4.015002, 10.579586], [4.143072, 4.015002, 13.506703], [4.143072, 4.015002, 16.43382], [4.143072, 4.015002, 19.360937], [-1.259138, 7.884767, 13.506703], [-1.259138, 7.884767, 16.43382], [-1.259138, 7.884767, 19.360937], [1.295106, 8.041321, 10.579586], [1.295106, 8.041321, 13.506703], [1.295106, 8.041321, 16.43382], [1.295106, 8.041321, 19.360937], [1.509995, 0.014616, 13.506703], [1.509995, 0.014616, 16.43382], [1.509995, 0.014616, 19.360937], [2.954693, 4.054115, 12.043145], [2.954693, 4.054115, 14.970262], [2.954693, 4.054115, 17.897379], [-0.070759, 7.845654, 12.043145], [-0.070759, 7.845654, 14.970262], [-0.070759, 7.845654, 17.897379], [-0.070759, 7.845654, 0.0], [1.391774, 1.89577, 10.579586], [1.391774, 1.89577, 13.506703], [1.391774, 1.89577, 16.43382], [1.391774, 1.89577, 19.360937], [1.49216, 10.003999, 13.506703], [1.49216, 10.003999, 16.43382], [1.49216, 10.003999, 19.360937], [4.36664, 1.090225, 12.043145], [4.36664, 1.090225, 14.970262], [4.36664, 1.090225, 17.897379], [-1.482705, 10.809544, 12.043145], [-1.482705, 10.809544, 14.970262], [-1.482705, 10.809544, 17.897379], [-1.482705, 10.809544, 0.0], [-0.020172, 4.85966, 10.579586], [-0.020172, 4.85966, 13.506703], [-0.020172, 4.85966, 16.43382], [-0.020172, 4.85966, 19.360937], [2.904107, 7.040109, 13.506703], [2.904107, 7.040109, 16.43382], [2.904107, 7.040109, 19.360937]]}, "structure_after_relaxing_A": {"symbols": ["O", "O", "O", "O", "O", "O", "O", "O", "O", "O", "O", "O", "O", "O", "O", "O", "O", "O", "O", "O", "O", "O", "O", "O", "O", "O", "O", "O", "O", "O", "O", "O", "O", "O", "O", "O", "O", "O", "O", "O", "O", "O", "In", "In", "In", "In", "Al", "Al", "Al", "Al", "Al", "Al", "Al", "Al", "Al", "Al", "Ga", "Ga", "Ga", "Ga", "Ga", "Ga", "Ga", "Ga", "Ga", "Ga", "Ga", "Ga", "Ga", "Ga", "O", "O", "O", "O", "O", "O", "O", "O", "O", "O", "O", "O", "O", "O", "O", "O", "O", "O", "O", "O", "O", "O", "O", "O", "O", "O", "O", "O", "O", "O", "O", "O", "O", "O", "O", "O", "O", "O", "O", "O", "O", "O", "Al", "Al", "Al", "Al", "Al", "Al", "Al", "Al", "Al", "Al", "Al", "Al", "Al", "Al", "Ga", "Ga", "Ga", "Ga", "Ga", "Ga", "Ga", "Ga", "Ga", "Ga", "Ga", "Ga", "Ga", "Ga"], "cell": [[5.809, 0.0, 0.0], [-2.925066, 11.899769, 0.0], [0.0, 0.0, 20.824496]], "positions": [[0.166972, 1.852314, 0.025368], [0.158026, 1.802833, 3.034256], [0.15985, 1.788533, 6.045478], [0.166611, 1.847707, 9.065315], [2.673673, 1.899606, 3.038078], [2.67447, 1.894332, 6.045478], [2.687925, 1.914126, 9.060006], [0.070359, 6.000152, 0.007166], [0.101772, 6.042898, 3.026657], [0.103557, 6.046515, 6.045478], [0.069366, 5.994153, 9.083124], [2.884218, 6.187918, 3.037547], [2.884004, 6.193272, 6.045478], [2.862439, 6.170502, 9.024701], [0.128676, 9.824809, 0.023813], [0.132459, 9.835449, 3.030173], [0.131325, 9.831869, 6.045478], [0.127385, 9.820854, 9.070301], [2.66692, 9.918774, 3.032341], [2.664184, 9.924604, 6.045478], [2.66671, 9.938903, 9.049761], [1.359603, 11.842034, 1.534968], [1.3569, 11.834962, 4.534108], [1.357229, 11.837786, 7.555024], [1.464523, 3.774059, 1.511969], [1.447358, 3.770588, 4.534108], [1.463343, 3.773122, 7.569944], [1.526114, 3.816047, 10.689441], [4.381321, 3.935104, 1.500629], [4.373419, 3.959601, 4.534108], [4.369929, 3.947976, 7.5765], [-1.19577, 7.970145, 1.532109], [-1.195848, 7.972576, 4.534108], [-1.194002, 7.965614, 7.554382], [-1.231926, 7.926395, 10.55722], [1.279813, 8.102746, 1.531187], [1.287106, 8.108012, 4.534108], [1.281818, 8.103046, 7.555547], [-1.467515, 11.832811, 1.533015], [-1.465964, 11.813845, 4.534108], [-1.466064, 11.82786, 7.550936], [-1.441076, 11.860833, 10.546737], [2.989101, 4.078914, -0.026946], [2.974013, 4.073261, 3.016559], [2.966669, 4.07, 6.045478], [2.989865, 4.075455, 9.119309], [-0.043487, 7.920594, 3.031147], [-0.04586, 7.923644, 6.045478], [-0.056819, 7.891181, 9.068951], [1.304794, 1.795457, 1.534683], [1.293832, 1.773036, 4.534108], [1.30393, 1.793265, 7.547673], [1.479667, 10.008305, 1.532208], [1.485024, 10.006735, 4.534108], [1.483057, 10.004262, 7.554001], [1.487552, 10.002591, 10.54765], [4.335712, 1.007646, 0.04306], [4.315411, 0.996516, 3.03775], [4.314647, 0.98351, 6.045478], [4.334822, 1.001369, 9.050725], [-1.502976, 10.773548, 3.029373], [-1.50261, 10.774258, 6.045478], [-1.496488, 10.784693, 9.057084], [0.049525, 4.974412, 1.527943], [0.042886, 4.99252, 4.534108], [0.046974, 4.977528, 7.550418], [2.937036, 7.246625, 1.541858], [2.939327, 7.235049, 4.534108], [2.937782, 7.239986, 7.546727], [2.917748, 7.131693, 10.575397], [0.201272, 1.869363, 12.038104], [0.203395, 1.934882, 14.970262], [0.201632, 1.881248, 17.891129], [2.751671, 2.067058, 12.043534], [2.757639, 2.091436, 14.970262], [2.749488, 2.069207, 17.896529], [2.687483, 1.91601, 0.035675], [0.069817, 6.012102, 12.055852], [0.047462, 5.9645, 14.970262], [0.07211, 6.010156, 17.869666], [2.840711, 5.957617, 12.005212], [2.836473, 5.935269, 14.970262], [2.841502, 5.959557, 17.927625], [2.863417, 6.17191, 0.071159], [0.125464, 9.812685, 12.042872], [0.126295, 9.808333, 14.970262], [0.127373, 9.815971, 17.884673], [2.673339, 9.948203, 12.025202], [2.680539, 9.964887, 14.970262], [2.678339, 9.947349, 17.902952], [2.667478, 9.936937, 0.043602], [1.364509, 11.856545, 10.556574], [1.373844, 11.878922, 13.505976], [1.373939, 11.885154, 16.43382], [1.36739, 11.85894, 19.366825], [1.586252, 3.86007, 13.513163], [1.588828, 3.858448, 16.43382], [1.52679, 3.821021, 19.236866], [4.254668, 3.990663, 10.773041], [4.143508, 4.028361, 13.538303], [4.143072, 4.015002, 16.43382], [4.258885, 3.987425, 19.16029], [-1.263539, 7.891263, 13.503993], [-1.259138, 7.884767, 16.43382], [-1.231624, 7.931532, 19.366577], [1.289065, 8.073739, 10.55774], [1.297633, 8.047116, 13.507065], [1.295106, 8.041321, 16.43382], [1.288614, 8.076368, 19.36643], [1.510928, -0.002136, 13.49834], [1.509995, 0.014616, 16.43382], [1.48478, -0.035925, 19.375197], [2.951221, 4.043205, 12.101539], [2.954693, 4.054115, 14.970262], [2.948838, 4.047171, 17.843185], [-0.066039, 7.876922, 12.042149], [-0.070759, 7.845654, 14.970262], [-0.062462, 7.873782, 17.887856], [-0.055119, 7.894648, 0.023031], [1.344453, 1.829256, 10.553413], [1.385954, 1.872947, 13.498368], [1.391774, 1.89577, 16.43382], [1.347817, 1.830714, 19.367851], [1.492096, 10.005311, 13.504881], [1.49216, 10.003999, 16.43382], [1.487583, 10.006772, 19.374297], [4.351228, 1.065296, 12.025693], [4.36664, 1.090225, 14.970262], [4.35362, 1.077884, 17.906017], [-1.491771, 10.792175, 12.032577], [-1.482705, 10.809544, 14.970262], [-1.489162, 10.798506, 17.890424], [-1.497298, 10.78355, 0.032886], [0.013592, 4.919245, 10.592837], [-0.021563, 4.873632, 13.499133], [-0.020172, 4.85966, 16.43382], [0.013456, 4.919985, 19.329229], [2.902391, 7.038521, 13.498291], [2.904107, 7.040109, 16.43382], [2.91845, 7.13855, 19.34911]]}}, "run_times": ["r²SCAN relaxation of a strained layer in the DFT code, 2 runs (20 atoms): 23 to 59 s each on 16 vCPUs (AMD EPYC).", "r²SCAN bands and permittivity of a strained layer in the DFT code, 2 runs (20 atoms): 193 to 622 s each on 16 vCPUs (AMD EPYC, Intel Xeon).", "r²SCAN, HSE06, dielectric-dependent hybrid and spin–orbit levels of a strained layer in the DFT code, 2 runs (20 atoms): 45 to 78 s each on 16 vCPUs (AMD EPYC).", "r²SCAN relaxation of the superlattice (140 atoms): 103 s on 16 vCPUs (AMD EPYC)."]}